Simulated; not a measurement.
{"formula": "Ca2Cr2O7", "space_group": "C2/m", "property": "magnetic ground state among collinear orders", "method": {"name": "r²SCAN+U (U = 1 eV on Cr)", "program": "dft", "known_error": "On oxides and halides with a U in our tests, it told rightly whether a magnet has a net moment or is an antiferromagnet in 158 of 184, missed measured ordered moments by 0.3 μB on average, and gave an order to 10 of 11 that really have none. Its competing phases and elements may have used any of our builds. Put on one zero, their energies agreed within 0.13 meV per atom in nine of ten, but about one magnetic run in fifty ended in another state."}, "notes": ["The moments are spins alone, and a site's is that within a sphere whose radius is about 0.4 of its atom's shortest bond.", "A label such as O1 counts that element's sites, in the structure's order."], "caution": "Some of these results are doubtful; see the notes after them.", "structure": {"cell": {"a": 7.112, "b": 9.314, "c": 4.917, "beta": 101.72}, "sites": [["Ca", "4g", 0, 0.3068, 0], ["Cr", "4i", 0.2229, 0, 0.4102], ["O", "2c", 0, 0, 0.5], ["O", "4i", 0.3817, 0, 0.7135], ["O", "8j", 0.2365, 0.1493, 0.2227]], "relaxed_in": "r²SCAN+U (U = 1 eV on Cr)", "starting_structure": "a calculated one from the Alexandria database"}, "values": {"magnetic_order": "antiferromagnetic", "kind_of_order_is_decided_in_this_method": true, "net_moment_μB_per_formula_unit": 0.0, "site_moments_μB": {"Cr": [0.8, -0.8], "O1": [0.12, -0.12]}, "list_of_orders": [{"order": "the ground state's order (spins opposed in none of the Cr–Cr pairs at 3.46 Å, none at 3.86 Å, all at 4.60 Å and all at 4.74 Å)", "energy_meV_per_magnetic_atom": -1.0}, {"order": "spins opposed in none of the Cr–Cr pairs at 3.46 Å, none at 3.86 Å, all at 4.60 Å and none at 4.74 Å", "energy_meV_per_magnetic_atom": -0.7}, {"order": "parallel spins", "energy_meV_per_magnetic_atom": 0}, {"order": "spins opposed in none of the Cr–Cr pairs at 3.46 Å, all at 3.86 Å, all at 4.60 Å and half at 4.74 Å", "energy_meV_per_magnetic_atom": 0.3}, {"order": "spins opposed in all of the Cr–Cr pairs at 3.46 Å, none at 3.86 Å, all at 4.60 Å and half at 4.74 Å", "energy_meV_per_magnetic_atom": 75}]}, "ground_state": {"method": "r²SCAN+U", "program": "dft", "energy_above_hull_meV_per_atom": 91}, "notes_on_the_results": {"notes": ["By their coarse meshes of k-points, the list's energies can be several meV off.", "Another structure of this formula, one built by analogy with a form of Ca₂V₂O₇, in space group P-1, lies 36 meV per atom below the crystal.", "Spins are parallel out to 3.86 Å, and opposed in all of the Cr–Cr pairs at 4.60 Å and in all at 4.74 Å. The pairs that O bridges at over 140° are Cr–O–Cr at 3.46 Å (180°), all parallel.", "This is the lowest state found from 21 collinear starts. The list's distances and energies, per Cr, are from rougher runs with fewer k-points, on the structure relaxed from parallel spins. With the two compared states relaxed and with the full k-points, this state lies 1.0 meV per Cr below parallel spins. The list leaves out further states, from +0.3 up.", "In its magnetic order, a distortion shifts atoms by up to 0.01 Å, which is averaged out in the structure that is given.", "The electrons with a U may settle in several states, and this is the lowest that a search found in this cell.", "In our tests on oxides of tetravalent or pentavalent Cr, so narrow a gap in r²SCAN with a U was typically a quarter of HSE06's. So it may be several times too narrow, though the only one that we could set against measurement was too wide."]}}